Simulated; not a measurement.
{"material": "amorphous Ge₃₆Se₃₇Te₂₇", "family": "selector and phase-change alloys", "design": {"base": "Ge", "second": "Te", "second_percent": 27, "third": "Se", "third_percent": 37, "fourth": null, "fourth_percent": 0}, "nominal_atomic_percent": {"Ge": 36.0, "Se": 37.0, "Te": 27.0}, "method": "One cell of this glass, which learned potentials quenched from the melt and DFT then relaxed. One cell's values scatter about the glass's. The melts were cooled under a load, which was chosen to bring six trial glasses near their measured densities. So fast a quench leaves more disorder than a real glass has, and the composition may really crystallise or unmix. VASP then calculated the cells in r²SCAN+rVV10 at one k-point, without spin. A cell counts as relaxed if no force is over 0.15 eV/Å. A learned potential proposes how the ions follow a strain or a field, and directions in which it slides are pinned. That can leave one cell's modulus a fifth too high. The moduli are Voigt's averages, an upper bound. Neighbours are counted within 0.4 Å of the sum of their covalent radii but not across four-membered rings, and their means are over the atoms. The mean bond length averages each kind of bond's median. The formation energy is from the elements' crystals and molecules, whose runs had their own cutoff and k-meshes, with no correction. The electrons' responses are plain r²SCAN's. The spectrum is of independent electrons on a finer mesh, with the empty bands raised by HSE06's shift. Tauc's line is fitted where α is 100,000 to 400,000 per cm. The index is at 1550 nm, from that spectrum alone. The index leaves out the defects' absorption, below the Tauc gap or under 0.25 eV in r²SCAN. A nearly gapless cell's index can be a fifth from the others'.", "check_against_measurements": {"summary": "Against measurements on chalcogenide films and glasses, this method's mean error, and its root-mean-square error in a change, were: density 3% low and 4% (32 cases, and 1 with no value); Young's modulus 14% low and 20% (32 cases); index 7% high and 11% (18 cases); dielectric constant κ 4% high and 24% (8 cases, and 2 with no value); Tauc gap 22% low and 29% (27 cases). Over amorphous materials of all sorts, they were 1% high and 2% for 50 bond lengths, and 1% high and 13% for 53 coordination numbers. Between like materials the Tauc gap did no better than predicting no change. There were too few cases to judge dielectric constant κ. No formation energy or thermal conductivity was compared.", "properties": {"density": {"bar": "met", "least_change_taken_as_resolved": "10%"}, "Young's modulus": {"bar": "missed, with an error in a change of 20%, against a bar of 13% and 44% for predicting no change", "least_change_taken_as_resolved": "22%"}, "refractive index": {"bar": "missed, with an error in a change of 11%, against a bar of 3.5% and 22% for predicting no change", "least_change_taken_as_resolved": "13%"}, "mean bond length": {"bar": "missed, with an error in a change of 2.7% among films, against a bar of 2% and 22% for predicting no change", "least_change_taken_as_resolved": "4%"}, "mean coordination number": {"bar": "missed, with an error in a change of 13% (15% among films), against a bar of 10% and 69% for predicting no change", "least_change_taken_as_resolved": "17%"}}, "failed": {"Tauc gap, between like materials": "an error in a change of 29%, against a bar of 9% and 24% for predicting no change"}}, "atoms_in_the_cell": {"Ge": 36, "Se": 37, "Te": 27}, "density_g_per_cm3": 4.736, "youngs_modulus_gpa": 20.29, "mean_coordination": 2.78, "mean_bond_length_angstrom": 2.519, "formation_energy_ev_per_atom": -0.079, "bulk_modulus_gpa": 15.874, "shear_modulus_gpa": 7.883, "failures": [], "structure_from_the_learned_potential": {"cubic_cell_side_angstrom": 14.553, "positions_angstrom": {"Ge": [[13.157, 9.474, 6.97], [13.134, 12.488, 3.691], [10.541, 3.783, 11.102], [7.022, 11.462, 10.634], [13.365, 10.279, 0.915], [6.514, 4.074, 12.293], [9.192, 1.777, 5.149], [3.369, 10.963, 1.387], [3.68, 2.873, 10.612], [10.183, 8.665, 0.672], [13.357, 0.471, 6.504], [5.938, 2.852, 5.319], [5.129, 14.034, 3.14], [4.065, 5.585, 12.88], [11.772, 0.355, 1.021], [12.756, 3.506, 1.481], [7.954, 8.185, 3.707], [13.484, 14.444, 12.185], [3.968, 10.182, 12.264], [8.762, 10.9, 12.371], [11.337, 10.277, 12.092], [4.143, 1.449, 4.372], [8.617, 0.536, 2.925], [6.095, 12.704, 14.244], [8.013, 4.733, 3.915], [5.022, 9.953, 8.051], [1.754, 8.576, 8.193], [0.376, 6.281, 3.534], [10.973, 0.576, 9.51], [10.767, 9.417, 4.332], [9.024, 7.268, 11.933], [2.064, 2.101, 7.873], [3.74, 4.898, 2.841], [13.106, 12.156, 9.494], [0.868, 2.872, 4.542], [1.854, 7.776, 0.536]], "Se": [[5.731, 10.721, 0.996], [10.638, 2.408, 1.47], [11.24, 7.779, 12.57], [5.363, 0.127, 0.813], [2.439, 9.002, 2.461], [14.436, 12.393, 11.453], [0.853, 9.958, 6.421], [5.428, 4.347, 14.386], [13.271, 4.352, 3.687], [3.828, 7.788, 13.759], [13.135, 1.323, 10.228], [2.99, 2.478, 2.555], [6.943, 2.742, 3.039], [11.227, 10.904, 14.548], [13.884, 0.313, 4.209], [9.998, 4.04, 4.997], [7.181, 13.435, 4.094], [3.889, 7.985, 7.344], [14.319, 13.122, 7.628], [9.637, 7.564, 5.326], [2.415, 11.496, 13.877], [2.314, 4.206, 12.108], [5.597, 5.905, 11.076], [8.459, 12.685, 13.965], [5.815, 2.035, 11.317], [6.122, 9.308, 10.08], [2.561, 0.608, 6.013], [11.416, 14.212, 13.319], [5.839, 8.597, 4.611], [9.277, 1.791, 10.605], [11.414, 10.837, 6.103], [10.845, 12.808, 10.018], [14.456, 12.251, 1.537], [7.433, 1.787, 6.823], [10.977, 13.312, 2.594], [12.631, 5.203, 14.391], [12.845, 9.786, 9.304]], "Te": [[2.297, 5.201, 5.174], [3.48, 11.999, 8.649], [6.827, 10.47, 6.269], [14.398, 8.694, 13.699], [10.744, 0.306, 6.837], [0.206, 6.463, 8.516], [5.19, 13.912, 7.569], [8.929, 10.416, 2.767], [2.206, 0.75, 10.171], [0.965, 1.124, 13.219], [1.538, 5.279, 1.156], [3.093, 12.471, 3.481], [8.997, 4.756, 13.029], [6.125, 5.446, 5.577], [1.774, 9.67, 10.575], [12.96, 6.908, 6.469], [3.758, 4.013, 8.273], [7.625, 12.741, 8.393], [8.647, 7.048, 9.362], [14.153, 2.924, 7.231], [12.6, 8.483, 2.712], [7.525, 8.773, 13.468], [8.05, 6.357, 1.889], [14.314, 1.246, 1.244], [10.876, 5.437, 9.123], [12.82, 3.514, 12.371], [5.063, 12.813, 11.777]]}}, "structure_relaxed_by_dft": {"cubic_cell_side_angstrom": 14.658, "positions_angstrom": {"Ge": [[13.453, 9.688, 7.255], [12.989, 12.438, 3.486], [10.608, 3.755, 11.21], [7.088, 11.459, 10.631], [13.516, 10.291, 0.876], [6.516, 4.163, 12.342], [9.25, 1.632, 5.271], [3.266, 11.133, 1.145], [3.586, 2.788, 10.707], [10.42, 8.696, 0.902], [13.443, 0.185, 6.557], [5.942, 2.719, 5.451], [5.227, 14.135, 2.92], [4.065, 5.69, 12.857], [11.772, 0.656, 1.066], [12.588, 3.812, 1.575], [8.407, 8.229, 3.773], [13.596, 0.07, 12.362], [4.023, 10.305, 12.34], [8.749, 10.847, 12.412], [11.276, 10.355, 12.123], [4.248, 1.363, 4.262], [8.724, 0.555, 2.903], [6.124, 12.758, 14.189], [8.157, 4.669, 4.196], [5.096, 9.954, 8.041], [1.904, 8.577, 8.349], [0.277, 6.546, 3.532], [11.1, 0.596, 9.668], [10.888, 10.458, 4.32], [9.084, 7.306, 11.809], [2.073, 1.434, 7.907], [3.67, 5.006, 3.061], [13.173, 12.262, 9.745], [0.431, 3.165, 4.376], [1.808, 7.807, 0.47]], "Se": [[5.602, 10.778, 0.775], [10.486, 2.655, 1.524], [11.325, 7.879, 12.174], [5.491, 0.134, 0.613], [2.376, 9.171, 2.305], [14.43, 12.583, 11.741], [1.061, 9.952, 6.598], [5.447, 4.55, 14.434], [13.037, 4.813, 3.743], [3.776, 7.848, 13.769], [13.219, 1.483, 10.339], [3.115, 2.595, 2.582], [7.069, 2.772, 3.206], [11.358, 10.877, 14.608], [14.106, 14.501, 4.353], [10.0, 3.917, 5.478], [7.277, 13.413, 3.85], [4.024, 7.882, 7.513], [14.559, 13.402, 8.147], [10.045, 8.377, 5.495], [2.331, 11.696, 13.748], [2.3, 4.364, 12.066], [5.595, 5.915, 11.027], [8.501, 12.649, 13.983], [5.764, 2.072, 11.529], [6.085, 9.342, 10.142], [2.816, 0.231, 5.829], [11.52, 14.497, 13.48], [6.262, 8.256, 4.78], [9.317, 1.795, 10.609], [12.051, 11.301, 6.4], [10.929, 12.972, 10.268], [14.505, 12.342, 1.464], [7.455, 1.529, 6.904], [10.906, 13.605, 2.447], [12.571, 5.401, 14.457], [13.022, 9.893, 9.611]], "Te": [[1.992, 5.239, 5.283], [3.544, 12.022, 8.59], [7.139, 10.28, 6.487], [14.522, 8.759, 13.713], [10.835, 0.124, 7.001], [0.246, 6.574, 8.711], [5.186, 13.885, 7.358], [8.654, 10.241, 2.215], [2.217, 0.55, 10.838], [1.055, 1.144, 13.42], [1.479, 5.342, 1.262], [3.084, 12.668, 3.217], [9.01, 4.827, 13.029], [6.098, 5.396, 5.683], [1.872, 9.819, 10.648], [13.019, 7.152, 6.724], [3.649, 3.577, 8.225], [7.664, 12.659, 8.347], [8.623, 6.681, 9.289], [14.318, 2.638, 7.028], [12.611, 8.828, 2.866], [7.574, 8.681, 13.401], [8.751, 6.173, 2.203], [14.159, 1.674, 1.443], [11.036, 5.414, 9.23], [12.86, 3.613, 12.581], [5.144, 12.886, 11.714]]}}, "run_times": ["melt and quench on a learned NEP in LAMMPS, and an anneal on PET-MAD-S 1.6, 6 runs (100 atoms): 801 to 871 s each on 4 vCPUs (Intel Xeon).", "r²SCAN+rVV10 relaxation in VASP, 6 runs (100 atoms): 553 to 2,285 s each on 16 vCPUs (AMD EPYC).", "r²SCAN response to a field in VASP, 4 runs (100 atoms): 2,382 to 6,538 s each on 16 vCPUs (AMD EPYC).", "r²SCAN+rVV10 force constants in VASP, 3 runs (100 atoms): 502 to 999 s each on 16 vCPUs (AMD EPYC).", "r²SCAN+rVV10 elastic constants in VASP, 6 runs (100 atoms): 708 to 1,250 s each on 16 vCPUs (AMD EPYC, Intel Xeon).", "HSE06 levels in VASP, 4 runs (100 atoms): 197 to 278 s each on 16 vCPUs (AMD EPYC).", "r²SCAN optical spectrum in VASP, 4 runs (100 atoms): 682 to 723 s each on 16 vCPUs (AMD EPYC)."]}